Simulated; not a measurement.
{"formula": "Ba2ZnSbP", "space_group": "P2_1/m", "property": "effective masses", "method": {"name": "r²SCAN+rVV10 without spin–orbit coupling or phonons, as the bare bands' conductivity masses, averaged over each edge's carriers at 300 K", "program": "The DFT code and BoltzTraP2 26.3.1", "known_error": "In our tests against HSE06 with spin–orbit coupling, r²SCAN's mean masses were 8% off for the electrons of 12 semiconductors and 13% off for the holes of nine, which were mostly too light."}, "notes": ["A carrier's mass is the harmonic mean over directions.", "The distance to the next band is the least at one k-point, among the states within 0.1 eV of the edge.", "Spin–orbit coupling on its heavy atoms can change the masses markedly.", "Coordinates of k are in the reciprocal axes of the conventional cell.", "The remaining notes are on the crystal's structure and ground state.", "Without spin–orbit coupling, a narrow gap in r²SCAN+rVV10 of a compound of Sb, Te, Hg or Tl can be too wide as well as too narrow."], "values": {"electron_mass_mₑ": 0.58, "electron_masses_by_direction_mₑ": {"along b": 0.45, "at 19° from the normal to the bc plane": 0.52, "at 19° from c": 0.96}, "electron_density_of_states_mass_mₑ": 1.8, "effective_density_of_conduction_states_at_300_K_per_cm3": 6.1e+19, "conduction_bottom_at": "near k = (0.3, 0.46, −0.18)", "distance_to_the_next_conduction_band_eV": 0.0, "hole_mass_mₑ": 0.26, "hole_masses_by_direction_mₑ": {"along b": 0.11, "at 6° from c": 0.57, "at 6° from the normal to the bc plane": 2.1}, "hole_density_of_states_mass_mₑ": 0.46, "effective_density_of_valence_states_at_300_K_per_cm3": 7.9e+18, "valence_top_at": "Γ", "distance_to_the_next_valence_band_eV": 0.4}, "structure": {"cell": {"a": 7.73, "b": 4.583, "c": 9.902, "beta": 106.8}, "sites": [["Ba", "2e", 0.1944, 0.25, 0.396], ["Ba", "2e", 0.2333, 0.25, 0.9665], ["Zn", "2e", 0.5196, 0.25, 0.7391], ["Sb", "2e", 0.6732, 0.25, 0.3034], ["P", "2e", 0.8245, 0.25, 0.8259]], "relaxed_in": "r²SCAN+rVV10", "starting_structure": "a calculated one from the Alexandria database"}, "ground_state": {"method": "r²SCAN+rVV10", "program": "dft", "energy_above_hull_meV_per_atom": 8, "magnetic_order": "none"}, "run_times": {"this_property": ["r²SCAN+rVV10 single point with band energies, 6 runs (10 atoms, 72 k-points): from 11 s (bands at 49 k-points) to 37 s (bands at 320 k-points) on 16 vCPUs, summing to 2.1 min.", "r²SCAN+rVV10 single point with band energies (10 atoms, 72 k-points, bands at 1 k-point): 14 s on 4 vCPUs (AMD EPYC).", "BoltzTraP2, band interpolation and Boltzmann transport (10 atoms, 4 bands, 794 irreducible k-points): 22 s on 4 vCPUs (Intel Xeon).", "Together these used 35 vCPU-minutes."]}}